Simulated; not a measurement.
{"formula": "TaCrMnGa", "space_group": "F-43m", "property": "orbital make-up of the electronic states", "method": {"name": "r²SCAN, with Löwdin's projections of the states", "program": "our DFT code", "known_error": "In our tests on 61 crystals, our DFT code and VASP agreed within 0.05 eV on a centre and 1 point on a share nine times in ten, but another choice of orbitals often changes a share by 10 to 60% of itself, and typically moves a centre by 0.1 eV, or by 0.3 for an early metal's d and 0.7 for a metal's p."}, "notes": ["Our DFT code projects the states on free atoms' orbitals, made orthogonal by Löwdin's method, and our own script averages over energy, so counts and shares are approximate.", "A shell's centre is the mean energy of the middle 80% of its filled states, over all its element's atoms, and its marks are the means around their 10% and 90% points. Its count includes its share of the bonds, so a formally empty shell has one too.", "Energies are from the Fermi level, and states are counted down to −12 eV, or −17 for Ta 5d, Cr 3d, Ga 4s and Ga 4p. A shell may have gaps between its marks, so its centre is a mean and needn't be a level. Weight in a distant band can pull a mark far out, and the centre too.", "Densities of states are of both spins, and are converged to about 5%, except beside narrow peaks and in dips. Those at the Fermi level are averaged over about 0.1 eV, so beside a steep edge they take in its tail.", "The rest of the states lies in shells that aren't named, such as most elements' outer s, or in no orbital, as between the atoms. Most metals' empty p shells aren't projected on, so their neighbours' counts and shares take in part of that weight.", "These states are calculated without spin–orbit coupling, which would split Ta 5d.", "The remaining notes are on the crystal's structure and ground state.", "r²SCAN puts the magnetic metals Cr, Fe and Co too low in energy beside many of their compounds, so one that has been made can seem unstable, most of all where that element is among its competing phases.", "r²SCAN can give a metal moments that are too large, or that the real one lacks, and can choose the wrong order."], "structure": {"cell": {"a": 6.032}, "sites": [["Ta", "4a", 0, 0, 0], ["Cr", "4c", 0.25, 0.25, 0.25], ["Mn", "4d", 0.75, 0.75, 0.75], ["Ga", "4b", 0.5, 0.5, 0.5]], "relaxed_in": "r²SCAN", "starting_structure": "a calculated one from the Open Quantum Materials Database"}, "values": {"filled_shells": {"Ta 5d": {"electrons_per_atom": 4.1, "centre_eV": -2.56, "lower_mark_eV": -5.3, "upper_mark_eV": -1.1}, "Cr 3d": {"electrons_per_atom": 5.1, "centre_eV": -2.3, "lower_mark_eV": -4.3, "upper_mark_eV": -1.0}, "Mn 3d": {"electrons_per_atom": 5.9, "centre_eV": -1.74, "lower_mark_eV": -3.6, "upper_mark_eV": -0.6}, "Ga 4s": {"electrons_per_atom": 1.1, "centre_eV": -7.67, "lower_mark_eV": -9.0, "upper_mark_eV": -3.7}, "Ga 4p": {"electrons_per_atom": 2.6, "centre_eV": -3.48, "lower_mark_eV": -5.7, "upper_mark_eV": -1.2}}, "states_at_the_fermi_level_per_eV_per_atom": 0.03, "mean_states_per_eV_per_atom_in_ranges_from_the_fermi_level": {"−1.5 to 0 eV": 0.96, "−0.3 to 0 eV": 0.17, "0 to 0.3 eV": 0.049, "0 to 1.5 eV": 0.73}, "shares_at_the_fermi_level_percent": {"Mn 3d": 48, "Cr 3d": 23, "Ta 5d": 19, "Ga 4p": 3, "Ga 4s": 1, "the rest": 6}, "states_at_the_fermi_level_per_eV_per_atom_of_its_element": {"Ta 5d": 0.023, "Cr 3d": 0.028, "Mn 3d": 0.058, "Ga 4s": 0.002, "Ga 4p": 0.004}}, "ground_state": {"method": "r²SCAN", "program": "our DFT code", "energy_above_hull_meV_per_atom": 97, "magnetic_order": "ferromagnetic"}, "notes_on_the_results": {"notes": ["Within 1.5 eV of the Fermi level the density of states, per eV and atom and averaged over about 0.1 eV, is highest (2.04) at −1.25 eV. It stays above half of that from −2.23 to −0.88 eV, which reaches beyond those 1.5 eV. Within 1.5 eV of the Fermi level it is lowest (0.020) at +0.05 eV."]}, "run_times": {"this_property": ["Our DFT code, r²SCAN single point with density of states (4 atoms, 9×9×9 k-mesh, 19×19×19 k-mesh for the density of states, spin-polarised): 69 s on 4 vCPUs (Intel Xeon)."]}}